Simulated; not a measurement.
{"formula": "Li3RhH6", "space_group": "Pnma", "property": "dielectric response", "method": {"name": "r²SCAN perturbation theory, at 0 K", "program": "dft"}, "notes": ["The indices and the reflectance, at normal incidence, hold well below the gap and above the vibrations, and the polarisability is by Clausius and Mossotti's relation. A single permittivity is a mean over directions, and the single index and the reflectance follow from the mean electronic permittivity. The principal indices are listed lowest first, and the birefringence is their spread.", "Tensors have x along a and y in the plane of a and b, and a Born tensor is that of the atom at its site's listed position, with a row for each direction of the field. An element's sites are numbered in the structure's order.", "The listed frequencies are harmonic, at Γ and transverse, with each degenerate set given once, and a negative one is imaginary. Stability away from Γ wasn't calculated.", "The remaining notes are on the crystal's structure and ground state.", "The gap in r²SCAN is typically 20 to 30% too narrow, by our tests."], "values": {"static_permittivity": null, "electronic_permittivity": 3.95, "ionic_permittivity": null, "refractive_index": 1.99, "principal_refractive_indices": [1.933, 1.994, 2.037], "birefringence": 0.104, "reflectance_below_the_gap": 0.109, "electronic_polarisability_Å3_per_formula_unit": 9.99, "static_permittivity_tensor": null, "electronic_permittivity_tensor": [[3.98, 0, 0], [0, 4.15, 0], [0, 0, 3.74]], "born_charges_e": [{"site": "Li1", "mean": 1.11, "tensor": [[1.37, 0, -0.03], [0, 0.82, 0], [0.06, 0, 1.13]]}, {"site": "Li2", "mean": 1.0, "tensor": [[0.6, 0, 0.07], [0, 1.26, 0], [0.22, 0, 1.15]]}, {"site": "Li3", "mean": 1.05, "tensor": [[1.1, 0, 0.05], [0, 1.13, 0], [0.1, 0, 0.91]]}, {"site": "Rh", "mean": -1.12, "tensor": [[-1.05, 0, -0.02], [0, -1.01, 0], [-0.1, 0, -1.3]]}, {"site": "H1", "mean": -0.33, "tensor": [[-0.33, 0, 0.57], [0, 0.05, 0], [0.46, 0, -0.7]]}, {"site": "H2", "mean": -0.33, "tensor": [[-0.28, 0, 0.59], [0, 0.12, 0], [0.53, 0, -0.82]]}, {"site": "H3", "mean": -0.32, "tensor": [[-0.32, -0.43, -0.25], [-0.48, -0.56, -0.34], [-0.22, -0.22, -0.09]]}, {"site": "H4", "mean": -0.37, "tensor": [[-0.39, -0.47, 0.27], [-0.61, -0.62, 0.37], [0.24, 0.28, -0.09]]}], "infrared_active_frequencies_cm-1": [100, 127, 145, 163, 182, 207, 218, 222, 246, 247, 258, 275, 299, 319, 341, 373, 378, 393, 416, 462, 464, 687, 740, 760, 760, 793, 808, 829, 859, 870, 870, 942, 947, 1050, 1050, 1590, 1679, 1685, 1748, 1817, 1968, 1991, 1992, 2102, 2105], "permittivity_that_each_adds": null, "other_optical_frequencies_cm-1": [-194, -165, 54, 73, 92, 110, 111, 114, 128, 149, 152, 184, 200, 201, 218, 232, 237, 254, 265, 266, 279, 291, 291, 302, 308, 309, 309, 326, 334, 357, 374, 396, 398, 421, 457, 457, 684, 707, 712, 728, 732, 743, 762, 764, 802, 814, 831, 836, 840, 852, 862, 874, 874, 879, 943, 946, 1050, 1059, 1601, 1622, 1648, 1713, 1744, 1744, 1814, 1966, 1974, 1977, 1994, 1994, 2102, 2109], "highest_polar_longitudinal_frequency_cm-1": 2110}, "structure": {"cell": {"a": 8.43, "b": 4.729, "c": 8.467}, "sites": [["Li", "4c", 0.0427, 0.25, 0.1299], ["Li", "4c", 0.2236, 0.25, 0.7479], ["Li", "4c", 0.3995, 0.25, 0.0229], ["Rh", "4c", 0.2258, 0.25, 0.3967], ["H", "4c", 0.1171, 0.25, 0.5578], ["H", "4c", 0.3286, 0.25, 0.2345], ["H", "8d", 0.106, 0.0079, 0.3244], ["H", "8d", 0.1546, 0.5037, 0.9665]], "relaxed_in": "r²SCAN", "starting_structure": "a calculated one from the Materials Project"}, "ground_state": {"method": "r²SCAN", "program": "dft", "energy_above_hull_meV_per_atom": 0, "magnetic_order": "none"}, "notes_on_the_results": {"notes": ["The static permittivity is too unsure to count as a result. A vibration at Γ is imaginary, at 194i cm⁻¹, so in r²SCAN the crystal would distort, unless zero-point motion or heat holds it. The ions' response holds only at a minimum. Moving the atoms along the vibration at 194i cm⁻¹ would lower the space group to P2_1/c. As calculated, the static permittivity would be 10.3 along a, 14.1 along b and 9.30 along c, with a mean of 11.3.", "The lowest optical vibration's kinetic energy is 86% H and 11% Li, and the highest one's 100% H.", "By site, the lowest vibration's kinetic energy is 28% H1, 25% H2, 20% H4 and 13% H3.", "The structure's symmetry forbids piezoelectricity."], "on_the_method": {"known_error": "In our tests against measurements, in r²SCAN, electronic permittivities under 5, in transition metals' compounds, were typically 10% off (4 crystals)."}}, "run_times": {"this_property": ["r²SCAN DFPT Γ-point phonons, permittivity and Born charges with their ground state (40 atoms, 24 k-points, further k-points of its own for the field's response): 53 s on 16 vCPUs (AMD EPYC)."]}}